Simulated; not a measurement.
{"defect": "Al in place of In", "place": "6.6 Å into the amorphous In₃GaZn₂O₈ from interface 1, amorphous In₃GaZn₂O₈ under amorphous Al₂O₃", "stack": "amorphous Al₂O₃ on amorphous In₃GaZn₂O₈", "series": ["Al on the In site of amorphous In₃GaZn₂O₈ in a stack of amorphous Al₂O₃ on amorphous In₃GaZn₂O₈, by its depth at interface 1, amorphous In₃GaZn₂O₈ under amorphous Al₂O₃"], "model": "The clean cell has 270 atoms and is 11.0 × 11.0 Å in the plane. It repeats 15 Å of amorphous In₃GaZn₂O₈ and 12 Å of amorphous Al₂O₃, with no vacuum. The periodic stack has 15 Å of amorphous In₃GaZn₂O₈ and 12 Å of amorphous Al₂O₃, with two abrupt interfaces and no hydrogen. Both glasses were melted and quenched together, with walls to keep their cations from mixing, on the learned potential NEP89, and then annealed on the learned potential PET-MAD, while a restraint kept the layers from polarising along the normal. This one was chosen from 8 that r²SCAN relaxed, by their energies, gaps, built-in fields and odd coordinations. It was quenched as InGaZnO₄, and In then replaced half of the Ga, evenly in depth and on the sites with more neighbours. r²SCAN aged it by keeping whichever of 882 local disturbances lowered it, and relaxed its atoms and its period at a fixed area. The glass rearranged on that replacement, with atoms moving by up to 2.1 Å, so a site may have other neighbours than in the InGaZnO₄ stack. It is one model of many possible local structures.", "method": "Plane-wave PAW DFT in our DFT code, with waves that fade out about a cutoff of 510 eV and end at 561, the one k-point (¼, ¼, ¼) and 0.01 eV of Gaussian smearing. The meta-GGA r²SCAN and the screened hybrid HSE06 each relaxed all the atoms, at a fixed lattice. The learned potential PET-MAD, which knows no charge, relaxed 44 starts near this site and proposed 10 forms. Rough neutral single points, and then the relaxed states' orbitals, suggested which charges could be stable with the Fermi level between about -0.1 and 2.5 eV on HSE06's scale below. No charge past ±4 was tried, nor past ±2 in a cell that differs from the clean one only by an O atom or an added H. r²SCAN relaxed the likeliest forms, and some that were built by rule, with the charge 0 or −1. In each charge that it held, it also relaxed any new form among the lowest two that another learned potential found from those forms and 32 or more distortions. That search had two rounds, whose starts and forms are counted together, repeats included. The second had more and other distortions, and handed up to twice as many forms to r²SCAN. HSE06 relaxed the lowest of them and further starts, with the charge 0 or −1. Each charge's lowest state was then solved again, in every functional, with a free spin and a search for lower electronic states. A charge counts only if it stays at the defect. Its periodic images are removed by this study's own solution of Komsa and Pasquarello's model, with a Gaussian charge and a fitted dipole between layers of calculated permittivity, lined up at the far atoms. As a check, HSE06 relaxed each state again in a cell of twice the area, without that search. A layer's band edges are calculated apart, in the same functional on a k-mesh, and lined up by the potential at its inner atoms. They are the bulk material's, and lack a thin layer's confinement, though a monolayer's are those of the lone sheet. A crystal's have r²SCAN's shift from spin–orbit coupling, which nothing else has, and a glass's lie in the tails of its bands. No energy has vibrations or temperature.", "known_errors": "Against 10 measured levels of dangling bonds at Si and SiC under SiO₂, HSE06 was 0.58 eV off on average (28% of the gap). That failed our check, as it did no better between like cases than predicting no change. On Si its +1/0 levels were on average 0.31 eV too low (28%), and its 0/−1 levels 0.13 eV too high (12%). On SiC those of a C adatom over a second-layer C, which may not be the measured centre, were 2.01 eV too high (62%). Against 46 measured levels of main-group defects in bulk crystals, placed in the middle of such stacks' channels, HSE06 gave a value for 43, and was 0.13 eV off on average (7% of the gap). That missed our marks, but beat predicting no change between like cases. Against 24 measured levels of transition metals placed likewise, HSE06 was 0.18 eV off on average (13% of the gap). That passed our check. Against 9 measured levels in insulators, which are less surely assigned, HSE06 gave a value for 7, and was 0.54 eV off on average (8% of the insulator's calculated gap), mostly too low. That missed our marks, but beat predicting no change between like cases. Against 36 measured valence offsets at insulators, HSE06 was 0.73 eV off on average (36% of their size), mostly too low. That missed our marks, but beat predicting no change between like cases. HSE06's isotropic hyperfine couplings were a median of 22% from 9 measured ones. That missed our marks, but beat predicting no change between like cases. A 4×4 k-mesh moved r²SCAN's formation energies of seven defects by up to 0.03 eV (about 1%) in a stack on Si that is 12 Å wide, and a Si vacancy's by 0.18 eV (about 5%) in one of 11 Å. The search for forms had one round unless the method says two, and it can miss a lower one, above all in a glass. After one round, a harder search put some charge over 0.1 eV lower in r²SCAN in 18 of 70 random defects, by 0.55 eV on average (19% of those formation energies) and up to 1.3. After two, a third round did so in 8 of 50 others, by 0.47 eV on average (23% of those formation energies) and up to 1.0. A state with fewer than two unpaired electrons had our DFT code's light search for lower electronic states, and its standard one lowered none of 180 such states. In 139 defects, VASP's r²SCAN levels on the same structures differed by 0.02 eV on average (0.8% of the first layer's HSE06 gap).", "notes": ["None of the other charges that were tried gave HSE06 a deep level in that range. This cell can't show a shallow level.", "In HSE06 the valence band of amorphous Al₂O₃ reaches into the gap of amorphous In₃GaZn₂O₈, to 0.13 eV, so a level or a Fermi level under that lies in that band."], "conventions": "Edges, levels and orbitals count from each functional's own valence edge of amorphous In₃GaZn₂O₈, where that layer comes nearest to the defect. A formation energy has the Fermi level there, and exchanges atoms with fcc Al and tetragonal In. A solid element has its r²SCAN structure, a dense k-mesh, and no spin unless it's Cr, Mn, Fe, Co or Ni. A hybrid's energy for a metal is a doubtful zero, as the program often warned there of an unstable state, and its search lowered Co and Ni by 0.1 to 0.3 eV an atom. Atoms keep their numbers in the clean stack. The near atoms' places count from the defect's centre, with z across the layers. Each is at its periodic image nearest that, so a bond may cross the cell's edge. An IAO charge is an atom's charge in our DFT code's intrinsic atomic orbitals.", "the_site_in_the_clean_stack_in_HSE06": {"atoms": [{"atom": "In29", "bonds_angstrom": ["O 2.118", "O 2.140", "O 2.146", "O 2.213", "O 2.221", "O 2.279"], "iao_charge": 1.17}]}, "band_edges_eV": {"HSE06": {"amorphous In₃GaZn₂O₈": {"valence": 0.0, "conduction": 2.26}, "amorphous Al₂O₃": {"valence": 0.13, "conduction": 5.56}}, "HISS": {"amorphous In₃GaZn₂O₈": {"valence": 0.0, "conduction": 3.19}, "amorphous Al₂O₃": {"valence": 0.04, "conduction": 6.55}}, "TASK": {"amorphous In₃GaZn₂O₈": {"valence": 0.0, "conduction": 2.07}, "amorphous Al₂O₃": {"valence": 0.01, "conduction": 6.13}}, "r²SCAN": {"amorphous In₃GaZn₂O₈": {"valence": 0.0, "conduction": 1.18}, "amorphous Al₂O₃": {"valence": 0.13, "conduction": 4.5}}}, "lowest held charges as the Fermi level rises through the gap of amorphous In₃GaZn₂O₈": {"HSE06": ["0"], "HISS": ["0"], "TASK": ["0"], "r²SCAN": ["0"]}, "charge_states": [{"charge": "0", "formation_energy_eV": {"HSE06": -3.35, "HISS": -3.32, "r²SCAN": -3.22}, "in_HSE06": {"net_spin_moment_mu_B": 0, "atoms": [{"atom": "Al271", "bonds_angstrom": {"O261": 1.873, "O64": 1.934, "O110": 1.947, "O263": 1.994, "O245": 2.013, "O104": 2.047}, "iao_charge": 1.17}], "new_bonds_angstrom": {"O64–Al271": 1.93, "O104–Al271": 2.05, "O110–Al271": 1.95, "O245–Al271": 2.01, "O261–Al271": 1.87, "O263–Al271": 1.99}, "largest_move_of_a_host_atom_angstrom": {"within 5 Å": 0.33, "beyond": 0.17}, "included_correction_for_periodic_images_eV": 0.0, "near_atoms_angstrom": {"Al271": [0.0, 0.0, 0.0], "O261": [1.73, 0.65, 0.31], "O64": [0.09, 0.62, -1.83], "O110": [0.68, -1.82, -0.16], "O263": [-1.89, -0.46, -0.42], "O245": [-0.54, 1.78, 0.77], "O104": [-0.35, -0.55, 1.94], "Zn60": [-1.94, 0.71, -1.99], "In38": [0.09, -2.6, 1.7], "In10": [-2.47, -0.66, 1.77], "In37": [2.51, 1.24, -1.58], "In36": [1.25, 2.96, 0.78], "Zn43": [-0.52, 1.74, 2.8], "In39": [2.79, 0.27, 2.03], "In21": [2.37, -2.34, -1.25], "O95": [-1.92, 2.61, -1.49], "O132": [-2.1, -2.73, 1.15]}}, "change of HSE06's formation energy in a cell of twice the area, eV": -0.02, "higher_forms_without_the_electronic_search": {"HSE06": [{"eV_higher": 0.05, "net_spin_moment_mu_B": 0, "new_bonds_angstrom": {"Ga15–O203": 2.22, "In37–O64": 2.37, "In38–O224": 2.21, "O64–Al271": 1.9, "O104–Al271": 1.92, "O110–Al271": 1.83, "O261–Al271": 1.9, "O263–Al271": 1.98}, "broken_bonds_angstrom": {"In17–O64": 2.86, "In36–O224": 3.59}}], "r²SCAN": [{"eV_higher": 0.16, "net_spin_moment_mu_B": 0, "new_bonds_angstrom": {"Ga15–O203": 2.21, "In37–O64": 2.38, "In38–O224": 2.25, "O64–Al271": 1.94, "O104–Al271": 1.95, "O110–Al271": 1.9, "O245–Al271": 2.16, "O261–Al271": 1.9, "O263–Al271": 2.0}, "broken_bonds_angstrom": {"In17–O64": 2.79, "In36–O224": 3.59}}, {"eV_higher": 0.4, "net_spin_moment_mu_B": 0, "new_bonds_angstrom": {"In10–O245": 2.24, "In39–O104": 2.11, "Zn44–O104": 2.1, "O64–Al271": 1.77, "O110–Al271": 1.8, "O245–Al271": 1.83, "O261–Al271": 1.8}, "broken_bonds_angstrom": {"In10–O104": 3.45, "In17–O64": 2.88, "In36–O245": 3.43, "Zn41–O132": 2.56}}]}}], "to_add_to_HSE06's_formation_energies_eV": {"with Al from amorphous Al₂O₃ that is in equilibrium with the element O": 7.49}, "charges_tried_and_not_held": {"HSE06": {"−1": "an electron lay in the stack's own empty states, wholly or in part"}, "r²SCAN": {"−1": "an electron lay in the stack's own empty states, wholly or in part"}}, "agreement_of_the_functionals": {"formation_energies_of_one_sign": "1 of 1"}, "run_times": ["r²SCAN relaxation in our DFT code, 9 runs (270 atoms): 64 to 314 s each on 16 vCPUs (AMD EPYC, Intel Xeon).", "search of the defect's forms with the learned potential PET-MAD, 2 runs (270 atoms): 268 to 292 s each on 16 vCPUs (AMD EPYC, Intel Xeon).", "r²SCAN single point with a search for lower states in our DFT code, 2 runs (270 atoms): 129 to 293 s each on 16 vCPUs (AMD EPYC, Intel Xeon).", "r²SCAN rough single points on the proposed forms in our DFT code, 4 runs (270 atoms): 36 to 264 s each on 16 vCPUs (AMD EPYC, Intel Xeon).", "relaxations with a learned potential, and not DFT, 2 runs (270 atoms): 7 to 13 s each on one shared H100.", "HSE06 relaxation in our DFT code, 5 runs (270 to 540 atoms): 16 to 35 s each on one H200.", "HSE06 single point with a search for lower states in our DFT code (270 atoms): 598 s on 32 vCPUs (AMD EPYC).", "HSE06 single point with a search for lower states in our DFT code (270 atoms): 46 s on one H200.", "HISS single point with a search for lower states in our DFT code (270 atoms): 85 s on one H200.", "HISS single point with a search for lower states in our DFT code (270 atoms): 909 s on 32 vCPUs (Intel Xeon).", "TASK single point with a search for lower states in our DFT code, 2 runs (270 atoms): 136 to 215 s each on 16 vCPUs (AMD EPYC, Intel Xeon).", "HSE06 relaxation in our DFT code (540 atoms): 786 s on 60 vCPUs (AMD EPYC)."]}